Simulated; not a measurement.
{"formula": "Cr3Co2N", "space_group": "P4_132", "property": "magnetocrystalline anisotropy and orbital moments", "method": {"name": "r²SCAN with spin–orbit coupling, in the projected form, by second variation, summed by tetrahedra, without the spins' canting", "program": "dft", "known_error": "On 20 ferromagnetic metals in our tests, given their measured structures and orders, it had the measured easy direction for 16 and the anisotropy constant within a factor of two for 10, but another order can reverse its sign. r²SCAN has no unique form for spins that can tilt. On 60 random magnets with small cells, in the DFT code but with smearing, older PAW data and coarser k-meshes, the spin–orbit part in its multicollinear form, which we trust less, differed from the projected form's by a median of 21%, and had the other sign for 6."}, "notes": ["The anisotropy field is 2K/M, the magnetic hardness is √(K/μ₀M²), and the bound on the energy product is for a coercivity as large as that field.", "The anisotropy is for 0 K, and includes the dipolar energy. We haven't tested the orbital moments against measurements.", "The remaining notes are on the crystal's structure and ground state.", "r²SCAN can give a metal moments that are too large, or that the real one lacks, and can choose the wrong order.", "r²SCAN puts the magnetic metals Cr, Fe and Co too low in energy beside many of their compounds, so this crystal's energy above the hull may be too high."], "caution": "The crystal's structure or ground state is in some doubt; see the notes after the results.", "values": {"anisotropy_constant_MJ_per_m3": 0.23, "anisotropy_energy_meV_per_magnetic_atom": 0.019, "easy_axis": "b", "direction_is_clear_of_the_k_point_error": true, "anisotropy_field_T": 0.63, "magnetic_hardness_parameter": 0.59, "bound_on_the_energy_product_kJ_per_m3": 170, "spin_magnetisation_T": 0.92, "orbital_moments_μB": {"spins along b": {"Cr": -0.009, "Co": 0.075}, "spins along a": {"Cr": -0.011, "Co": 0.074}}}, "structure": {"cell": {"a": 6.387}, "sites": [["Cr", "12d", 0.125, 0.2109, 0.4609], ["Co", "8c", 0.0747, 0.0747, 0.0747], ["N", "4a", 0.375, 0.375, 0.375]], "relaxed_in": "r²SCAN", "starting_structure": "a calculated one from the Alexandria database"}, "ground_state": {"method": "r²SCAN", "program": "dft", "energy_above_hull_meV_per_atom": 152, "magnetic_order": "ferrimagnetic"}, "notes_on_the_results": {"notes": ["In the calculated order, spins are parallel out to 2.35 Å, and opposed in 2/3 of the Cr–Cr pairs at 2.57 Å and in 1/3 of the Co–Cr pairs at 2.63 Å. The real crystal's pattern can be another.", "Spin–orbit coupling is added to the collinear state by second variation. In r²SCAN the spin moments within atomic spheres are Cr 1.91 and −2.18; Co 1.78; N −0.04 μB. The magnetic atoms are taken to be those of Cr and Co.", "The easy axis is b. Spins at right angles to it, along a, cost 0.0189 meV per magnetic atom more, so K = 0.233 MJ/m³, to within about 0.024 from the k-points and how they are summed. The order has less symmetry than the crystal, and these directions are for one of its domains.", "In meV per magnetic atom, the energy along a less that along b is made of −0.0027 from spin–orbit coupling in second variation with smearing, −0.0021 from removing the smearing and +0.0237 from the dipolar fields between the atoms (without a sample's shape). Half the change in each element's spin–orbit energy is Cr −0.0044, Co +0.0022, N +0.0002. That splits what two elements cause together equally between them, and would add up to the first part if second order were exact. The shares leave out what removing the smearing adds, so they are at best a rough guide to which element causes the anisotropy.", "Orbital moments are means over a site's atoms, projected on orthogonalised (Löwdin) atomic orbitals, in second variation, and positive where parallel to the atom's spin.", "The dipolar part is summed over the spin density of the run without spin–orbit coupling. It leaves out each atom's field on itself, taking an atom to be all the points that lie nearest to it. With touching spheres as the atoms, it would be +0.0232 meV per magnetic atom, in place of +0.0237.", "In its projected form, r²SCAN sees the spin density only along the direction that is being tested, so a tilt of the spins away from that direction has no exchange field. Symmetry lets the spins cant when they lie along some of these directions. The projected form leaves out the energy of that canting, which can exceed the whole anisotropy, and reverse its sign.", "The finest k-mesh has 1,024 points. The directions' energies are summed on it by tetrahedra, which have no smearing but converge more slowly with the k-mesh. The density, the spin and orbital moments and the elements' shares have a Gaussian smearing of 0.1 eV. The PAW data and the cutoff, of 561 eV, are the defaults of the DFT code.", "The remaining notes are on the crystal's structure and ground state.", "A non-collinear magnetic order, of which none was calculated, is likely to be lower.", "In its magnetic order, a distortion strains the crystal by up to 0.3% and shifts atoms by up to 0.04 Å, which is averaged out in the structure that is given."]}, "run_times": {"this_property": ["r²SCAN single point (24 atoms, 128 k-points, spin-polarised): 2.3 min on 8 vCPUs (Intel Xeon).", "NumPy and SciPy, dipolar sum over the spin density: 18 s on 8 vCPUs (Intel Xeon).", "r²SCAN single point with force-theorem magnetic anisotropy, continued from the converged state (24 atoms, 128 k-points, 1,024-point k-mesh for the non-self-consistent bands, spin-polarised): 18 min on 8 vCPUs (Intel Xeon).", "Together these used 2.7 vCPU-hours."]}}